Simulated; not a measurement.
{"fragment": "CH3N(CH2)CH2CN(CH)CH3", "formula": "C6H11N2", "face": "CoAl(110)", "about": "Part of a network of reactions for the thermal atomic layer deposition of CoAl on itself. The slab was cut from the crystal at rev-vdW-DF2's lattice (a = 2.839 Å), and is 6.2 Å thick, with its lowest 50% of atoms held and Al and Co outermost. It's the face that NiAl and RhAl have lowest in rev-vdW-DF2, and its surface energy is 5% above that of CoAl's own lowest, (210), at the middle of the film's range of chemical potentials. In rev-vdW-DF2's tests of this slab with Cl, CO and an adatom, a finer k-mesh than the energies' moved an energy of adsorption by up to 0.02 eV (0.8%), a wider cell (where the site was the same) by 0.006 eV (0.3%), and more held layers by 0.04 eV (1.9%), where the percentages are of those energies' mean size. The clean slab has no moment in rev-vdW-DF2, but r²SCAN+rVV10 has a magnetic state that is 41 meV an atom lower, which isn't used.", "method": "Plane-wave PAW DFT. rev-vdW-DF2 made the structures and vibrations, from starts that learned potentials proposed, and r²SCAN+rVV10, optB88-vdW and RPBE are single points on those structures. optB88-vdW is close kin to rev-vdW-DF2, so their agreement shows little, and RPBE has no dispersion, so it binds large fragments too weakly. A star marks what is adsorbed. Each fragment is alone in its cell on a clean face, where a film that grows is crowded and rough. Energies are electronic, with no zero-point energy unless they say so. The slab is Al32Co32, with its lowest 32 atoms held, in a cell of 0.91 nm² by 22.5 Å, with a dipole correction. Its k-mesh is 2×2 shifted for structures and 3×3 shifted for energies, which are extrapolated from a Gaussian smearing of 0.2 eV. Each energy had a search for lower electronic states. rev-vdW-DF2's also tested for a magnet, and the other methods have spin only where it found one. Free molecules and solids were relaxed in rev-vdW-DF2 too, in cells and meshes of their own, and each method has one cutoff for them and the slab. Atoms count as bonded within 1.22 times the sum of their covalent radii plus 0.1 Å, and hollows of different stacking aren't told apart. Wavenumbers are with the slab held still, so by the reduced mass the stretch of a bond to one of its atoms is too low, by up to about half where that atom is much the lighter.", "search": "The learned potential PET-MAD relaxed 112 starts, which were made by docking it at random sites. It then tried 96 changes to the lowest. Another learned potential relaxed 144 more starts. DFT relaxed 5 of the proposed structures.", "known_errors": ["Against 9 binding energies of H, O and small molecules on Ru, Rh and Ir, derived from measurements, the mean absolute error was 0.33 eV (29% of the mean size) in rev-vdW-DF2, 0.49 (43%) in r²SCAN+rVV10, 0.33 (29%) in optB88-vdW and 0.29 (25%) in RPBE. In rev-vdW-DF2, all of them were too strong. RPBE's error is mostly that of NH₃ and two alkanes, which it binds too weakly or not at all. In rev-vdW-DF2, 7 differences between them of over 0.2 eV (0.61 on average) were 25% off, and 100% had the right sign. So rev-vdW-DF2 missed our pass mark (0.2 eV and 25%, with differences under 50% off and 85% right in sign). Trends between faces are barely tested. No measured case had a halogen, a precursor or a large ligand, or was on Mo or a compound.", "A random 75 early fragments were searched again, about three times as hard and from another seed. In rev-vdW-DF2 that found a state over 0.1 eV lower (3% of a mean formation energy) in 6 of them, by at most 0.8 eV. The larger ones among them had had about 50 to 65 starts on PET-MAD, where later ones have 112."], "first_starts_that_became_something_else_on_PET-MAD": {"cyclo[C(CH2N(CH2)(CH3))CHN(CH3)]*": 5, "cyclo[CCH2N(CH3)CH2CHN(CH3)]*": 2, "CH3N(CH2)CH2CCHNCH3*": 1, "CH3N(CH2)CHCN(CH)CH3* + H*": 1, "others": 1}, "formation_energy_eV": {"reaction": "6 CH4(g) + 2 NH3(g) → CH3N(CH2)CH2CN(CH)CH3* + 9.5 H2(g)", "rev-vdW-DF2": 5.87, "r²SCAN+rVV10": 6.49, "optB88-vdW": 5.88, "RPBE": 8.83, "range": "2.96 eV, 44% of their mean size (0.62 eV without RPBE)", "signs": "agree"}, "in_rev-vdW-DF2": {"bonded": "C to 1 Co (×3); N to 1 Al", "bonds_to_the_slab_Å": {"C1–Co(s)": [1.81], "C8–Co(s)": [1.84], "N12–Al(s)": [2.08], "C13–Co(s)": [2.0]}, "own_bonds_Å": {"C1–N3": 1.37, "N3–C4": 1.47, "N3–C8": 1.4, "C8–C9": 1.51, "C9–N12": 1.47, "N12–C13": 1.51, "N12–C16": 1.48}, "bader_charge_e": -0.98, "bader_charges_e": {"C1": 0.15, "N3": -1.13, "C4": 0.31, "C8": 0.09, "C9": 0.3, "N12": -1.12, "C13": 0.01, "C16": 0.29}, "work_function_eV": {"clean": 5.0, "with_it": 3.2}, "d_band_centre_of_the_bonded_atoms_when_clean_eV": -0.72, "largest_move_of_a_slab_atom_Å": 0.17, "wavenumbers_cm-1": "57 100 118 130 138 202 204 262 280 302 324 359 381 429 488 502 559 600 602 737 791 794 894 906 983 1013 1028 1082 1086 1103 1126 1133 1149 1236 1267 1273 1324 1338 1386 1399 1404 1421 1429 1437 1441 1452 2849 2892 2904 2911 2942 2957 2967 2978 3003 3005 3053", "poses_and_their_eV_above_it_on_the_structures_mesh": [["C to 1 Co (×3); N to 1 Al", 0.0], ["C to 1 Co (×3); N to 1 Al", 0.07], ["C to 1 Co; C to 1 Al and 1 Co; N to 1 Al; C to 1 Al and 2 Co; H to 1 Co", 0.25], ["C to 1 Co (×3); N to 1 Co", 0.38], ["C to 1 Al and 2 Co (×2); N to 1 Co (×2); C to 1 Al and 1 Co", 0.72]], "structure_Å": "C1 0.00 0.00 1.67; H2 0.70 0.51 2.34; N3 -0.83 -0.81 2.40; C4 -0.69 -0.82 3.87; H5 0.22 -0.27 4.13; H6 -1.55 -0.33 4.35; H7 -0.61 -1.85 4.24; C8 -1.80 -1.59 1.75; C9 -2.90 -1.96 2.72; H10 -3.27 -1.02 3.17; H11 -2.53 -2.59 3.56; N12 -4.06 -2.62 2.12; C13 -3.79 -4.09 1.84; H14 -4.62 -4.66 2.29; H15 -2.88 -4.39 2.39; C16 -5.24 -2.43 2.98; H17 -5.46 -1.36 3.08; H18 -6.11 -2.91 2.51; H19 -5.06 -2.88 3.98; Co(s) -0.09 0.26 -0.13; Co(s) -1.73 -1.99 -0.05; Al(s) -4.25 -2.06 0.12; Co(s) -3.40 -4.43 -0.09"}, "run_times": ["a search for a fragment's poses with the learned potential PET-MAD (83 atoms): 713 s on 16 vCPUs (Intel Xeon).", "relaxations with a learned potential, and not DFT (83 atoms): 25 s on one shared H100.", "rev-vdW-DF2 relaxation of a slab, 6 runs (64 to 83 atoms): 17 to 127 s each on 16 vCPUs (AMD EPYC, Intel Xeon).", "rev-vdW-DF2 single point on a slab, with a search for lower electronic states, 3 runs (64 to 83 atoms): 11 to 614 s each on 16 vCPUs (AMD EPYC, Intel Xeon).", "r²SCAN+rVV10 single point on a slab, with a search for lower electronic states, 2 runs (64 to 83 atoms): 62 to 109 s each on 16 vCPUs (AMD EPYC, Intel Xeon).", "optB88-vdW single point on a slab, with a search for lower electronic states, 2 runs (64 to 83 atoms): 23 to 58 s each on 16 vCPUs (AMD EPYC, Intel Xeon).", "RPBE single point on a slab, with a search for lower electronic states, 2 runs (64 to 83 atoms): 15 to 38 s each on 16 vCPUs (AMD EPYC).", "rev-vdW-DF2 force constants of an adsorbate by finite differences in the DFT code, 4 runs (83 atoms): 330 to 1,118 s each on 16 vCPUs (Intel Xeon)."]}